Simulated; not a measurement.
{"formula": "GaV4S8", "space_group": "F-43m", "property": "relaxed structure and ground state", "method": {"name": "r²SCAN+D3", "program": "dft", "in_general": "The crystal is relaxed with density functional theory in a plane-wave PAW code, using r²SCAN+D3, with spin. That is r²SCAN, a meta-GGA functional, with the D3(BJ) correction for dispersion forces. DFT starts from a learned potential's guess (PET-MAD or PET-OMat) where that lies near the starting structure, and from the starting structure too where the guess goes far. A few collinear magnetic orders are tried wherever a moment survives, and the relaxation keeps the starting symmetry unless such an order lowers it. All this is at 0 K, for perfectly ordered crystals, without zero-point energy, spin–orbit coupling or a Hubbard U. D3 adds an attraction between pairs of atoms, whose strength goes by their elements and their numbers of neighbours. It is used with Becke–Johnson damping and without its three-body term. D4 has one, but its pair terms differ too, since they depend on charges and have other fitted numbers. In the binding between layers, chains or molecules, that difference outweighed the triples in about half of 38 crystals that we compared. For some elements the pairs' strength can change abruptly with the number of neighbours, which put steps of up to 75 meV per atom in the energies of their measured crystals as we scaled the cells. Such steps turned up with Cr, Mn, Fe, Co, Ni, Ge, Mo, Tc, Ru, Pd, In, Sn, W, Re, Tl and Pb, though seldom with some of them.", "caveats": ["The ground state's runs didn't search the filling of the open d or f shell, so a state of lower energy, perhaps with a gap, may have been missed."]}, "notes": ["The V ions lie on a symmetry axis with their d level partly filled, and no run started from a Jahn–Teller distortion that alternates from ion to ion. So r²SCAN+D3 could have missed a gap that needs such a distortion, or an order of the orbitals or charges."], "values": {"volume_Å3_per_atom": 17.2, "density_g_per_cm3": 3.94, "formation_energy_eV_per_atom": -1.145, "band_gap_eV": 0.0, "magnetic_order": "ferromagnetic", "net_spin_moment_μB_per_formula_unit": 5.0, "largest_atomic_spin_moment_μB": 1.15}, "structure": {"cell": {"a": 9.634}, "sites": [["Ga", "4a", 0, 0, 0], ["V", "16e", 0.3939, 0.3939, 0.3939], ["S", "16e", 0.1357, 0.1357, 0.1357], ["S", "16e", 0.6295, 0.6295, 0.6295]], "relaxed_in": "r²SCAN+D3", "starting_structure": "a measured one from the Crystallography Open Database", "before_relaxation": {"space_group": "F-43m", "cell": {"a": 9.661}, "sites": [["Ga", "4a", 0, 0, 0], ["V", "16e", 0.394, 0.394, 0.394], ["S", "16e", 0.1358, 0.1358, 0.1358], ["S", "16e", 0.6293, 0.6293, 0.6293]]}}, "measured": ["Measured at an unlisted temperature: a = 9.661 Å (Pocha et al., Chemistry of Materials 12, 2882, 2000; COD 4002263). The relaxed volume is 0.8% smaller. In the measured cell, the relaxed fractional coordinates put every atom within 0.01 Å of its measured place."], "notes_on_the_results": {"notes": ["Relaxed GaV₄S₈: space group F-43m, 13 atoms in the primitive cell, 17.20 Å³ per atom, 3.94 g/cm³", "Neighbours: Ga has 4 S at 2.26 Å [GaS₄ tetrahedron]. V has 6 S (3 at 2.29 and 3 at 2.52 Å) and 3 V at 2.89 Å [VS₆ octahedron, angles 76 to 101°]. S1 has 1 Ga at 2.26 Å and 3 V at 2.52 Å. S2 has 3 V at 2.29 Å.", "Formation energy: −1.145 eV per atom, from α-Ga (space group Cmce), bcc V (space group Im-3m) and orthorhombic S₈ (space group Fddd).", "Magnetism: ferromagnetic, with a net moment of 5.00 μB per formula unit (μ₀M = 0.261 T). The moments within atomic spheres, whose radii are about 0.4 of each atom's shortest bond and so grow with it, are V 1.15, S1 −0.04, S2 −0.09 μB.", "This is the lowest state found from six collinear starts. On the structure relaxed from parallel spins, rougher runs with fewer k-points give the states these energies in meV per V, by the share of V–V pairs that are opposed: parallel, 0; none at 2.89 Å, 2/3 at 3.92 Å and 2/3 at 5.92 Å, +14.7; 2/3 at 2.89 Å, none at 3.92 Å and 2/3 at 5.92 Å, +92; 2/3 at 2.89 Å, 2/3 at 3.92 Å and 1/3 at 5.92 Å, +100. With each relaxed and with the full k-points, the best other state lies 13.7 meV per V higher. The list leaves out further states, from +100 up.", "Band gap (r²SCAN+D3): none, as the valence and conduction bands overlap, by at least 0.29 eV. The density of states at the Fermi level, averaged over about 0.1 eV, is 0.18 per eV per atom. Its spin polarisation is 100%, in favour of the minority spin. It is a half-metal: the majority spin has a gap of 1.12 eV, with the Fermi level 0.66 eV above the gap's lower edge."]}, "run_times": {"this_calculation": ["r²SCAN+D3 single point, 5 runs (13 atoms): from 5 s (5×5×5 k-mesh, light settings) to 19 s (432 k-points, spin-polarised) on 4 vCPUs (AMD EPYC), summing to 55 s.", "r²SCAN+D3 single point, 4 runs (26 atoms, spin-polarised): from 20 s (108 k-points, light settings) to 84 s (216 k-points) on 16 vCPUs (Intel Xeon), summing to 2.5 min.", "r²SCAN+D3 relaxation, 2 runs (spin-polarised): 7 s (13 atoms, 6×6×6 k-mesh, 4 steps) and 22 s (26 atoms, 36 k-points, 5 steps) on 16 vCPUs.", "r²SCAN+D3 single point (13 atoms, 5×5×5 k-mesh, spin-polarised, light settings): 33 s on 4 vCPUs (AMD EPYC).", "r²SCAN+D3 single point with band energies, 4 runs (13 atoms, 432 k-points, spin-polarised): from 12 s (bands at 15 k-points) to 27 s (bands at 132 k-points) on 16 vCPUs, summing to 75 s.", "s-dftd3, D3 dispersion energies at several volumes (13 atoms): 2 s on 4 vCPUs (AMD EPYC).", "Together these used 73 vCPU-minutes."]}}